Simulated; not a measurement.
{"formula": "V2RuSi", "space_group": "Ama2", "property": "relaxed structure and formation energy", "method": {"name": "r²SCAN", "program": "dft", "known_error": "On alloys and other crystals with few anions or none in our tests, it missed measured formation enthalpies by 0.05 eV per atom and volumes by 1.5% on average. Its competing phases and elements may have used any of our builds. Put on one zero, their energies agreed within 0.13 meV per atom in nine of ten, but about one magnetic run in fifty ended in another state."}, "notes": ["A learned potential took the relaxation's first steps, and DFT finished it. No distortion of lower symmetry was looked for, except any that an order of spins or orbitals brings, so the crystal may be unstable against one.", "The hull is built from a list of measured and predicted phases of these elements, in the same method. Most of those were relaxed by a learned potential and then loosely by DFT, which in a few left the potential's cell as it was.", "In our tests the cohesive energies of 22 transition metals missed by 0.4 eV per atom on average, and a compound carries its elements' errors in proportion.", "The states at the Fermi level are averaged over about 0.1 eV.", "A label such as V1 counts that element's sites, in the structure's order.", "The formation energy is relative to bcc V, hcp Ru and diamond Si."], "values": {"formation_energy_eV_per_atom": -0.624, "energy_above_hull_meV_per_atom": 12, "cohesive_energy_eV_per_atom": 5.7, "band_gap_eV": 0.0, "states_at_fermi_level_per_eV_per_atom": 0.54, "unenhanced_sommerfeld_coefficient_mJ_per_K2_per_mol_of_atoms": 1.28, "density_g_per_cm3": 7.53, "volume_Å3_per_atom": 12.74, "magnetic_order": "none", "dimensions_of_bonding": 3, "is_polar": true, "nearest_neighbours_Å": {"V–V": 2.3, "V–Ru": 2.34, "Ru–Si": 2.56}, "neighbours": {"V1": "6 V (2 at 2.30, 2 at 2.85 and 2 at 2.92 Å, the nearest two 180° apart), 4 Si (2 at 2.60 and 2 at 2.64 Å) and 4 Ru (2 at 2.83 and 2 at 2.89 Å)", "V2": "4 Ru (1 at 2.34, 1 at 2.37 and 2 at 2.83 Å), 4 Si (1 at 2.60, 2 at 2.61 and 1 at 2.62 Å) and 6 V (2 at 2.78, 2 at 2.85 and 2 at 2.92 Å)", "Ru": "8 V (2 at 2.34 to 2.37 and 6 at 2.83 to 2.89 Å), 4 Si (2 at 2.56, 1 at 2.63 and 1 at 2.68 Å) and 2 Ru at 2.90 Å", "Si": "4 Ru (2 at 2.56, 1 at 2.63 and 1 at 2.68 Å) and 8 V at 2.60 to 2.64 Å [icosahedron]"}, "lowest_mixture_of_other_formulas": [{"formula": "V5RuSi2", "space_group": "P-4m2", "share_of_atoms": 0.667, "formation_energy_eV_per_atom": -0.633, "structure_is_by_analogy": true}, {"formula": "Ru2VSi", "space_group": "Fm-3m", "share_of_atoms": 0.333, "formation_energy_eV_per_atom": -0.643, "structure_is_from": "the Materials Project"}], "energy_above_that_mixture_meV_per_atom": 12}, "structure": {"cell": {"a": 4.597, "b": 6.676, "c": 6.642}, "sites": [["V", "4a", 0, 0, 0], ["V", "4b", 0.25, 0.117, 0.3747], ["Ru", "4b", 0.25, 0.3679, 0.123], ["Si", "4b", 0.25, 0.25, 0.7454]], "relaxed_in": "r²SCAN", "before_relaxation": {"source": "a guess, made by putting other elements into another crystal's structure, and relaxing or resizing it with learned potentials", "space_group": "Ama2", "cell": {"a": 4.618, "b": 6.673, "c": 6.633}, "sites": [["V", "4a", 0, 0, 0], ["V", "4b", 0.25, 0.1185, 0.3726], ["Ru", "4b", 0.25, 0.369, 0.1221], ["Si", "4b", 0.25, 0.25, 0.7451]]}}, "notes_on_the_results": {"notes": ["Learned potentials relaxed some other structures of this formula and put them higher, and DFT didn't calculate them. The nearest is in space group F-43m, and is estimated to lie about 90 meV per atom higher.", "The relaxed crystal is itself among the listed phases, one built by analogy with a form of V₂FeSi.", "No lower state came from starting with parallel or opposed spins."]}, "run_times": {"relaxation_and_ground_state": ["The learned potential PET-OMat, first guess at the structure, which DFT may not use (8 atoms): 8 s on 4 vCPUs (Intel Xeon).", "r²SCAN single point, 8 runs (8 atoms): from 10 s (320 k-points, light settings) to 35 s (320 k-points, spin-polarised, light settings) on 4 vCPUs (AMD EPYC), summing to 2.6 min.", "r²SCAN single point, 8 runs (spin-polarised, light settings): from 13 s to 26 s (both of those: 16 atoms, 160 k-points) on 16 vCPUs (AMD EPYC), summing to 2.5 min.", "r²SCAN relaxation, 2 runs (8 atoms): 12 s (360 k-points, 9 steps) and 14 s (864 k-points, 4 steps) on 16 vCPUs (AMD EPYC).", "r²SCAN single point with band energies (8 atoms, 432 k-points, bands at 329 k-points): 12 s on 16 vCPUs (AMD EPYC).", "Together these used 61 vCPU-minutes."]}}